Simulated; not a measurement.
{"formula": "Cs2PbUS4", "space_group": "P2/m", "property": "electric field gradients and quadrupole couplings", "method": {"name": "r²SCAN+rVV10", "program": "dft", "known_error": "In our tests on 74 crystals, none a known magnet or with a U, 83 quadrupole couplings lay typically 10% from the measured ones, but small ones can be far off, and in four salts with nearly degenerate d orbitals Fe's Mössbauer splittings were mostly 1.6 to 3 times too large."}, "notes": ["The gradients are for atoms at rest. Vzz is the tensor's principal value of largest size. A coupling is the size of eQVzz/h, for the isotope's tabulated quadrupole moment Q (Stone, IAEA, INDC(NDS)-0833, 2021). A site's number counts its element's sites in the structure's order.", "Spin–orbit coupling is left out, which can move the gradients at and beside Pb and U. In our tests it moved some heavy elements' by next to nothing, and Bi's in Bi₂Se₃ by over half.", "We haven't compared a gradient at Pb with measurement, so the known error doesn't cover it.", "The gradients are those of the magnetic state, whose order, uneven filling of the orbitals or slight distortion can give a site a gradient or an asymmetry that the structure's symmetry forbids. Where it makes a site's atoms differ, the largest is given. An NQR line leaves out the hyperfine field of that order, which would split it.", "The remaining notes are on the crystal's structure and ground state.", "A partly filled 5f shell has several states in r²SCAN, and a calculation can end in one that is up to 0.1 eV per atom above the lowest, with another gap and another ranking of the magnetic orders.", "The ground state's moments on uranium are the spins alone, without the orbital moments that spin–orbit coupling brings. The real moments on uranium, and their order, may be quite different, or they may vanish.", "r²SCAN puts the filled 5f levels of uranium too high and the empty ones too low, so the real gap may be much wider than r²SCAN's.", "r²SCAN+rVV10 can choose the wrong magnetic order, or give one to a crystal that really has none."], "caution": "The crystal's structure or ground state is in some doubt; see the notes after the results.", "structure": {"cell": {"a": 7.349, "b": 4.211, "c": 8.295, "beta": 106.66}, "sites": [["Cs", "1a", 0, 0, 0], ["Cs", "1e", 0.5, 0.5, 0], ["Pb", "1f", 0, 0.5, 0.5], ["U", "1g", 0.5, 0, 0.5], ["S", "2m", 0.2592, 0, 0.6881], ["S", "2n", 0.2916, 0.5, 0.3158]], "relaxed_in": "r²SCAN+rVV10", "starting_structure": "a calculated one from the Alexandria database"}, "values": {"sites": {"Cs1": {"Vzz_1e21_V_per_m2": -12.8, "asymmetry": 0.22, "isotope": "133Cs", "quadrupole_coupling_size_MHz": 1.06, "highest_NQR_line_MHz": 0.226}, "Cs2": {"Vzz_1e21_V_per_m2": -17.1, "asymmetry": 0.23, "isotope": "133Cs", "quadrupole_coupling_size_MHz": 1.41, "highest_NQR_line_MHz": 0.301}, "Pb": {"Vzz_1e21_V_per_m2": 1.69, "asymmetry": 0.03}, "U": {"Vzz_1e21_V_per_m2": null}, "S1": {"Vzz_1e21_V_per_m2": -2.64, "asymmetry": 0.37, "Vzz_axis": "at 20° to its shortest bond (to U)", "isotope": "33S", "quadrupole_coupling_size_MHz": 4.43, "highest_NQR_line_MHz": 2.26}, "S2": {"Vzz_1e21_V_per_m2": 2.06, "asymmetry": 0.04, "Vzz_axis": "towards a neighbouring Pb", "isotope": "33S", "quadrupole_coupling_size_MHz": 3.45, "highest_NQR_line_MHz": 1.73}}}, "ground_state": {"method": "r²SCAN+rVV10", "program": "dft", "energy_above_hull_meV_per_atom": 0, "magnetic_order": "antiferromagnetic", "kind_of_order_is_decided_in_this_method": false}, "notes_on_the_results": {"notes": ["In 10²¹ V/m², Vzz comes out as +12.7 (asymmetry 0.58) at U. That isn't given as a value, since the f shell may be partly filled, and this calculation can't be relied on for which of its orbitals are filled.", "By Löwdin's projections, S1's p orbital along the axis of Vzz holds 1.56 electrons, and the two across it 1.53 each on average; S2's p orbital along the axis of Vzz holds 1.52 electrons, and the two across it 1.55 each on average. These counts move charge from anions to cations, so they compare only between sites with like neighbours, and to about 0.03 electron. In our tests an imbalance of under 0.2 electron followed the gradient poorly.", "The remaining notes are on the crystal's structure and ground state.", "The magnetic order is undecided, since the lowest states are too close to rank with confidence.", "The gap depends on the order: in r²SCAN+rVV10 and on the same k-points, another state, with a net moment of 2.0 μB per formula unit, has a gap that is 0.05 eV narrower."]}, "run_times": {"this_property": ["r²SCAN+rVV10 single point with electric field gradients (16 atoms, 80 k-points, spin-polarised): 82 s on 16 vCPUs (AMD EPYC).", "r²SCAN+rVV10 single point (16 atoms, 80 k-points, spin-polarised): 55 s on 16 vCPUs (Intel Xeon).", "Together these used 37 vCPU-minutes."]}}